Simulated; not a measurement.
{"material": "amorphous SiO₂/largely crystalline HfO₂ with an oxide layer of 50% Ca and 50% Na", "family": "dipole layers between amorphous silica and largely crystalline hafnia", "design": {"dopant": "Na", "codopant": "Ca", "share": 50}, "added_cations_1e14_per_cm2": {"Ca": 3.63, "Na": 3.63}, "method": "Learned potentials made this structure. NEP89 quenched the two films, and PET-MAD relaxed them, and then, with every mass set to 25 u, melted the middle of the stack at 5000 K, held it at 3200 K for 4.5 ps, cooled it to 1400 K in 9 ps and then to 100 K, and relaxed it. r²SCAN at 500 eV (PAW, Γ point, dipole correction) then relaxed it for up to 12 steps, towards 0.12 eV/Å. Atoms tagged 0 stayed where the potentials put them, and those tagged 2 moved as one body. The undoped stacks' and crystalline oxides' values were calculated beforehand in the DFT code, with the same PAW files. A threshold shift is the vacuum step of a blank, which is the same stack with a layer of HfO₂, less this stack's.", "check_against_measurements": "This method missed its check: for six elements, differences between mean shifts were 0.32 V off, where 0.25 was allowed and predicting no change gives 0.44. That supports a large change's direction, and not its size. The other quantities are unchecked. No measured shift was compared for Ca. No measured shift was compared for Na.", "limits": "There is no silicon channel, gate metal or fixed charge, and the layer was put at the interface by hand. The potentials have no explicit long-range electrostatics. PET-MAD's energies favour large dipoles more than r²SCAN's do, so it probably exaggerates differences between layers. The slab's free faces can set its gap. The melt's height is fixed by an assumed volume for each oxide, which the added thickness mostly repeats.", "note": "This is one small glass. Its step scatters from glass to glass by 0.6 to 1.2 V, depending on the layer, so only the mean of many is a prediction. A state's shares are as the DFT code divides it among the atoms, and another division would give other shares.", "zero_of_the_shifts": "The blank only adds HfO₂ to HfO₂, which should shift nothing, yet its vacuum step lies 0.26 ± 0.05 V from that of the stack with no layer, for an unknown cause. So the zero of these shifts is unsure by about that much, and those from the blank were mostly more negative than the measured ones.", "threshold_shift_of_all_cells_V": {"mean": -1.185, "standard_error": 0.087, "cells": 128, "mean_from_the_stack_with_no_layer": -0.92}, "r2SCAN": {"vacuum_step_hafnia_less_silica_eV": 0.499, "slab_gap_eV": 3.175, "highest_filled_state_shares": {"O": 0.93, "Si": 0.0, "Hf": 0.04, "Na": 0.01, "Ca": 0.02}, "lowest_empty_state_shares": {"O": 0.65, "Si": 0.26, "Hf": 0.0, "Na": 0.09, "Ca": 0.0}, "threshold_shift_V": -2.354, "largest_force_left_eV_per_angstrom": 0.081, "dopants": {"Ca": {"effective_coordination_number": 5.05, "oxygen_bond_angstrom": 2.379, "share_of_its_oxygens_on_Si": 0.33, "share_of_its_oxygens_on_Hf": 0.73}, "Na": {"effective_coordination_number": 3.63, "oxygen_bond_angstrom": 2.382, "share_of_its_oxygens_on_Si": 0.6, "share_of_its_oxygens_on_Hf": 0.47}}, "Si_O_Si_bridges": 48, "oxygens_on_one_Si": 2, "O_O_bonds": 0}, "structure_from_the_learned_potentials": {"cell_angstrom": [10.5, 10.5, 28.0], "elements": "O O O O O O O O O O Si O O Si O Si O Si Si Si O O Si O Si Si O O O O O O O O O Si Si Si Si O O O O Si Si Si Si O O O O O O Si O Si Si Si O Si Si O O O Si O O O O O O O Hf O O Hf O O O Hf Hf O Hf O Hf Hf Hf Hf O Hf O O Hf O O O Hf Hf Hf O O O O O O O O O O O O Hf Hf O Hf Hf O O O Hf O O Hf O O O O O Hf O O O O O O Hf O O Hf O O O O Hf Na Na O O Na Ca O O Na O O Ca Ca Ca", "tags": "00000010100110011001011100111000000101111111001101010010101110101011111111121122221111221121212211222221111222121122121111112121212212212211222211111111111111", "positions_angstrom": [[5.554, 1.892, 6.078], [6.562, 4.452, 5.57], [10.26, 9.547, 7.515], [0.335, 1.472, 8.634], [4.855, 10.169, 7.443], [3.696, 0.195, 5.102], [8.05, 6.841, 11.778], [0.95, 10.071, 5.189], [1.187, 7.675, 15.037], [6.982, 8.707, 7.544], [5.445, 3.518, 6.372], [2.993, 7.573, 13.18], [4.443, 0.839, 11.487], [2.313, 3.588, 6.006], [0.058, 5.784, 7.781], [3.55, 7.036, 9.414], [2.292, 5.125, 12.43], [0.138, 5.9, 6.167], [1.889, 1.726, 8.238], [4.21, 7.874, 12.138], [4.656, 7.613, 8.348], [2.062, 7.021, 8.76], [1.371, 7.826, 13.456], [7.934, 3.76, 9.604], [2.177, 0.62, 5.562], [10.296, 10.442, 8.844], [9.502, 4.693, 11.707], [7.26, 10.195, 12.138], [8.6, 2.26, 11.708], [8.821, 9.131, 5.485], [3.919, 3.954, 5.914], [5.776, 3.847, 7.962], [0.394, 7.495, 5.817], [2.238, 0.575, 7.17], [6.264, 9.827, 5.302], [5.805, 10.391, 11.213], [7.304, 8.705, 5.93], [3.148, 1.605, 10.974], [0.815, 6.052, 9.175], [1.199, 9.274, 12.734], [8.825, 0.22, 9.529], [6.426, 5.832, 9.853], [3.507, 8.019, 10.69], [2.684, 4.691, 10.974], [7.601, 5.665, 6.012], [6.919, 4.729, 8.766], [8.27, 0.677, 11.143], [5.096, 9.187, 12.357], [7.612, 5.646, 7.635], [1.373, 4.727, 9.932], [9.173, 5.46, 5.566], [9.702, 0.162, 11.908], [2.057, 3.175, 7.553], [10.387, 9.056, 5.973], [0.767, 9.802, 10.017], [5.102, 0.3, 5.958], [6.65, 5.992, 11.451], [5.566, 8.991, 8.308], [3.291, 3.188, 11.147], [0.717, 10.313, 11.584], [8.234, 3.726, 11.252], [7.103, 7.134, 5.475], [6.951, 4.465, 11.98], [1.957, 2.213, 5.14], [9.637, 6.339, 11.636], [1.336, 4.87, 5.656], [5.749, 9.432, 9.834], [0.108, 6.87, 12.834], [3.779, 5.549, 10.055], [10.238, 6.758, 10.191], [2.937, 1.404, 9.391], [6.734, 1.143, 10.488], [4.705, 3.028, 17.386], [1.166, 3.761, 15.416], [8.428, 7.139, 19.309], [1.373, 7.226, 21.366], [5.165, 3.298, 15.538], [10.447, 4.089, 18.019], [8.373, 5.861, 22.842], [10.123, 4.561, 22.47], [4.876, 1.977, 21.369], [4.876, 5.858, 22.838], [9.93, 5.83, 18.802], [8.448, 1.764, 19.266], [1.352, 2.896, 17.136], [8.483, 8.484, 16.62], [6.621, 9.81, 22.468], [6.626, 4.565, 22.469], [8.058, 4.776, 18.486], [6.626, 0.504, 18.787], [6.622, 8.338, 21.076], [2.879, 4.06, 17.955], [1.372, 1.976, 21.37], [3.14, 6.986, 17.085], [1.372, 8.666, 22.891], [8.371, 0.608, 22.845], [4.772, 8.492, 16.51], [10.144, 0.28, 18.618], [10.121, 9.812, 22.469], [3.124, 3.087, 21.084], [10.123, 3.088, 21.082], [8.37, 8.667, 22.888], [4.877, 3.418, 22.895], [1.403, 9.557, 18.898], [1.389, 1.628, 19.112], [6.692, 1.952, 17.32], [6.622, 7.616, 17.32], [4.87, 0.608, 22.841], [10.123, 8.337, 21.079], [3.123, 8.339, 21.079], [10.3, 9.471, 16.973], [8.373, 7.226, 21.363], [3.295, 5.863, 18.684], [10.134, 6.886, 17.141], [4.872, 7.226, 21.364], [3.124, 4.561, 22.471], [5.312, 4.914, 17.938], [1.374, 5.857, 22.839], [8.207, 9.837, 18.395], [6.632, 6.247, 18.785], [1.394, 6.745, 19.097], [3.095, 1.658, 17.014], [1.366, 8.198, 17.264], [2.887, 9.507, 16.856], [8.374, 3.418, 22.895], [8.233, 7.062, 15.151], [10.12, 5.809, 20.883], [5.146, 9.982, 15.299], [8.373, 1.975, 21.37], [4.824, 7.048, 19.326], [1.372, 3.415, 22.898], [3.116, 0.56, 20.884], [8.349, 3.934, 15.767], [3.123, 5.81, 20.884], [10.119, 0.559, 20.885], [3.085, 0.287, 18.592], [4.873, 8.666, 22.892], [6.62, 0.56, 20.884], [8.58, 3.069, 17.497], [5.023, 9.855, 18.319], [1.37, 0.607, 22.843], [6.625, 5.81, 20.881], [6.626, 3.088, 21.081], [3.122, 9.813, 22.469], [3.28, 5.646, 14.59], [3.073, 0.295, 15.006], [10.104, 1.686, 17.117], [7.83, 9.851, 15.455], [1.02, 3.343, 13.153], [10.018, 5.609, 15.25], [1.777, 1.092, 11.757], [5.176, 7.168, 15.088], [7.143, 1.513, 8.436], [5.389, 6.67, 12.192], [4.801, 1.798, 19.202], [6.539, 5.414, 15.506], [6.545, 1.214, 15.131], [6.815, 8.538, 13.894]]}, "structure_after_r2SCAN": {"cell_angstrom": [10.5, 10.5, 28.0], "elements": "O O O O O O O O O O Si O O Si O Si O Si Si Si O O Si O Si Si O O O O O O O O O Si Si Si Si O O O O Si Si Si Si O O O O O O Si O Si Si Si O Si Si O O O Si O O O O O O O Hf O O Hf O O O Hf Hf O Hf O Hf Hf Hf Hf O Hf O O Hf O O O Hf Hf Hf O O O O O O O O O O O O Hf Hf O Hf Hf O O O Hf O O Hf O O O O O Hf O O O O O O Hf O O Hf O O O O Hf Na Na O O Na Ca O O Na O O Ca Ca Ca", "tags": "00000010100110011001011100111000000101111111001101010010101110101011111111121122221111221121212211222221111222121122121111112121212212212211222211111111111111", "positions_angstrom": [[5.554, 1.892, 6.078], [6.562, 4.452, 5.57], [10.26, 9.547, 7.515], [0.335, 1.472, 8.634], [4.855, 10.169, 7.443], [3.696, 0.195, 5.102], [8.078, 6.892, 11.701], [0.95, 10.071, 5.189], [1.289, 7.67, 14.892], [6.982, 8.707, 7.544], [5.445, 3.518, 6.372], [3.088, 7.618, 13.128], [4.465, 0.882, 11.466], [2.313, 3.588, 6.006], [0.058, 5.784, 7.781], [3.546, 7.056, 9.401], [2.294, 5.229, 12.351], [0.138, 5.9, 6.167], [1.889, 1.726, 8.238], [4.284, 7.913, 12.092], [4.656, 7.613, 8.348], [2.063, 7.057, 8.738], [1.461, 7.843, 13.331], [7.949, 3.769, 9.584], [2.177, 0.62, 5.562], [10.296, 10.442, 8.844], [9.54, 4.745, 11.635], [7.303, 10.268, 12.104], [8.628, 2.301, 11.68], [8.821, 9.131, 5.485], [3.919, 3.954, 5.914], [5.776, 3.847, 7.962], [0.394, 7.495, 5.817], [2.238, 0.575, 7.17], [6.264, 9.827, 5.302], [5.834, 10.436, 11.189], [7.304, 8.705, 5.93], [3.172, 1.644, 10.948], [0.828, 6.08, 9.154], [1.277, 9.29, 12.626], [8.823, 0.231, 9.506], [6.427, 5.842, 9.822], [3.533, 8.047, 10.661], [2.694, 4.733, 10.926], [7.601, 5.665, 6.012], [6.919, 4.729, 8.766], [8.3, 0.726, 11.11], [5.167, 9.227, 12.283], [7.612, 5.646, 7.635], [1.384, 4.745, 9.885], [9.173, 5.46, 5.566], [9.74, 0.208, 11.862], [2.057, 3.175, 7.553], [10.387, 9.056, 5.973], [0.789, 9.805, 9.981], [5.102, 0.3, 5.958], [6.69, 6.026, 11.405], [5.566, 8.991, 8.308], [3.28, 3.226, 11.137], [0.75, 10.343, 11.538], [8.276, 3.769, 11.227], [7.103, 7.134, 5.475], [7.002, 4.515, 11.962], [1.957, 2.213, 5.14], [9.666, 6.39, 11.573], [1.336, 4.87, 5.656], [5.791, 9.473, 9.808], [0.165, 6.928, 12.721], [3.789, 5.556, 9.987], [10.239, 6.809, 10.122], [2.968, 1.431, 9.366], [6.744, 1.201, 10.462], [4.984, 3.052, 17.029], [1.454, 3.831, 15.132], [8.686, 7.177, 18.953], [1.645, 7.285, 21.008], [5.43, 3.294, 15.177], [10.704, 4.126, 17.657], [8.645, 5.919, 22.484], [10.396, 4.62, 22.112], [5.148, 2.036, 21.011], [5.148, 5.916, 22.48], [10.179, 5.846, 18.474], [8.717, 1.826, 18.908], [1.633, 2.925, 16.828], [8.774, 8.491, 16.353], [6.894, 9.869, 22.11], [6.898, 4.623, 22.111], [8.319, 4.83, 18.074], [6.886, 0.546, 18.444], [6.894, 8.396, 20.718], [3.166, 4.083, 17.62], [1.644, 2.034, 21.012], [3.364, 6.989, 16.748], [1.644, 8.725, 22.533], [8.643, 0.667, 22.487], [5.016, 8.489, 16.267], [10.408, 0.339, 18.3], [10.393, 9.87, 22.111], [3.396, 3.146, 20.726], [10.396, 3.146, 20.724], [8.642, 8.726, 22.53], [5.149, 3.476, 22.537], [1.679, 9.625, 18.622], [1.657, 1.7, 18.772], [6.969, 1.98, 16.965], [6.877, 7.738, 17.039], [5.142, 0.667, 22.483], [10.396, 8.396, 20.721], [3.395, 8.397, 20.721], [10.571, 9.511, 16.715], [8.645, 7.284, 21.005], [3.561, 5.883, 18.345], [10.365, 6.936, 16.862], [5.144, 7.285, 21.006], [3.396, 4.62, 22.113], [5.582, 4.965, 17.526], [1.646, 5.915, 22.481], [8.469, 9.89, 18.078], [6.896, 6.291, 18.425], [1.662, 6.787, 18.764], [3.373, 1.687, 16.674], [1.621, 8.235, 17.018], [3.149, 9.531, 16.56], [8.646, 3.477, 22.537], [8.44, 7.02, 14.921], [10.393, 5.867, 20.525], [5.503, 9.973, 15.091], [8.646, 2.034, 21.012], [5.084, 7.083, 18.955], [1.645, 3.474, 22.54], [3.388, 0.618, 20.526], [8.606, 3.882, 15.38], [3.395, 5.869, 20.526], [10.391, 0.618, 20.527], [3.355, 0.334, 18.278], [5.145, 8.724, 22.534], [6.892, 0.618, 20.526], [8.854, 3.09, 17.14], [5.266, 9.903, 18.058], [1.642, 0.666, 22.485], [6.897, 5.868, 20.523], [6.898, 3.147, 20.723], [3.394, 9.872, 22.111], [3.349, 5.623, 14.526], [3.487, 0.377, 14.736], [10.385, 1.716, 16.77], [8.213, 9.835, 15.116], [1.119, 3.298, 12.993], [10.24, 5.606, 15.013], [1.789, 1.135, 11.7], [5.407, 7.171, 14.836], [7.175, 1.528, 8.412], [5.419, 6.695, 12.092], [5.087, 1.869, 18.85], [6.744, 5.34, 15.166], [6.94, 1.174, 14.792], [7.028, 8.508, 13.732]]}, "run_times": ["melt and quench of 2 cells with the learned potential PET-MAD, 64 runs (158 atoms): 2,185 to 5,118 s each on 4 vCPUs (AMD EPYC, Intel Xeon).", "r²SCAN relaxation, 128 runs (158 atoms): 114 to 1,376 s each on 16 vCPUs (AMD EPYC, Intel Xeon).", "HSE06 single point, 4 runs (158 atoms): 381 to 628 s each on 16 vCPUs (AMD EPYC)."]}